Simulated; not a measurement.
{"formula": "ZnBr2", "space_group": "I4_1/acd", "property": "point defect", "of": {"defect": "Zn vacancy"}, "method": {"name": "r²SCAN+rVV10 supercell at one k-point, searched from several starting structures in PBEsol, corrected for its size, and set against HSE06's band edges", "program": "VASP 6.6.1, with our DFT code for the band edges and the permittivity, and pydefect 0.10.1 for the correction"}, "notes": ["Charges from +2 to −2 were calculated, in a supercell of 48 atoms whose images lie 11.2 Å apart. There, at one mean-value k-point, away from Γ, VASP relaxed 39 defect structures with PBEsol, and then, with r²SCAN+rVV10, the best at each charge that the defect held. A relaxation stops, often at its first step in the second functional, once it is predicted to gain under 4 meV more in the first or 8 meV in the second, and that gain is counted. One that runs out of steps may have up to 50 meV left. The size correction (after Kumagai and Oba) uses a static permittivity of 4.9 to 5.4 by axis.", "The remaining notes are on the crystal's structure and ground state.", "The gap of a halide in r²SCAN+rVV10 is typically 25 to 35% too narrow, by our tests."], "caution": "Some of these results are doubtful; see the notes after them.", "values": {"host_band_gap_eV": 4.51, "stable_charges": [1, 0, -1, -2], "transition_levels": [{"charges": "+1/0", "above_valence_band_eV": 0.83, "below_conduction_band_eV": 3.68}, {"charges": "0/-1", "above_valence_band_eV": 1.45, "below_conduction_band_eV": 3.07}, {"charges": "-1/-2", "above_valence_band_eV": 1.86, "below_conduction_band_eV": 2.65}], "formation_energy_with_fermi_level_at_valence_band_top_eV": {"+2": 3.13, "+1": 2.9, "0": 3.73, "-1": 5.17, "-2": 7.04}, "formation_energy_with_fermi_level_in_mid_gap_eV": 2.52, "growth_for_these_energies": {"favours_the_defect": "most", "chemical_potentials_from_elements_at_0_K_eV": {"Zn": -0.87}, "in_equilibrium_with": ["Br₂ gas at 1000 K and 1 bar"]}, "opposite_growth": {"chemical_potentials_from_elements_at_0_K_eV": {"Zn": 0.0}, "in_equilibrium_with": ["elemental Zn"], "adds_to_formation_energy_eV": 0.87}, "unpaired_electrons": {"+1": 1, "0": 0, "-1": 1, "-2": 0}, "capture_of_a_carrier": {"charge_before": -1, "captures": "electron", "zero_phonon_line_eV": 2.65, "relaxation_energy_eV": 1.44, "mean_phonon_energy_meV": null, "huang_rhys_factor": null, "classical_barrier_to_nonradiative_capture_eV": null, "emission_peak_if_radiative_eV": 1.21, "emission_width_at_300_K_eV": 0.66}}, "structure": {"origin_choice": 2, "cell": {"a": 11.204, "c": 21.837}, "sites": [["Zn", "32g", 0.1159, 0.1244, 0.3128], ["Br", "16d", 0, 0.25, 0.0042], ["Br", "16e", 0.2429, 0, 0.25], ["Br", "32g", 0.0082, -0.0015, 0.8755]], "relaxed_in": "r²SCAN+rVV10", "starting_structure": "a measured one from the Crystallography Open Database"}, "ground_state": {"method": "r²SCAN+rVV10", "program": "our DFT code", "energy_above_hull_meV_per_atom": 0, "magnetic_order": "none"}, "notes_on_the_results": {"notes": ["Aligned by the mean electrostatic potential, HSE06's valence-band top lies 0.48 eV below r²SCAN+rVV10's, and its conduction-band bottom 0.30 eV above r²SCAN+rVV10's, whose gap is 3.73 eV with the supercell's settings. Unless it is said below, a deep level stays put while those edges move, so its depth changes by that edge's shift.", "At a charge of −2, one Zn atom nearby moves 2.4 Å, to lie between two empty sites, and then has 6 Br at 2.60 to 2.71 Å. At a charge of −1, with one unpaired electron and 95% of the atoms' spin on two Br, its 4 nearest Br (at first 2.41 Å away) move by up to 0.1 Å outwards and 0.4 Å inwards. At a charge of 0, one Br atom nearby moves 3.1 Å, into the empty site, and then has 2 Br at 2.53 Å. At a charge of +1, with one unpaired electron and 76% of the atoms' spin on two Br, one Br atom nearby moves 3.2 Å, into the empty site, and then has 2 Br at 2.53 to 2.57 Å.", "At a charge of +2 it or the atoms near it can rearrange, but the best such structure that was found misses being stable by 0.24 eV where it comes nearest: one Br atom nearby moves 3.2 Å, into the empty site, and then has 3 Br at 2.57 to 2.73 Å, and 5 atoms have between them formed 4 Br–Br bonds of 2.57 to 2.73 Å.", "At a charge of −1 the defect can capture an electron from the conduction-band bottom, which frees 2.65 eV. The atoms then rearrange, by 22.2 amu^½ Å in mass-weighted distance, and give 1.44 eV to phonons, so the emission peaks at 1.21 eV. Of that relaxation, 0.47 eV is the correction for the cell's size, mostly for the ions' polarisation beyond it. The motion and its forces are only those within the cell. An atom moves by 1.5 Å or more, so that distance is too long if a like site lies nearer. By the forces that set off that motion, the phonons' mean energy is 20 meV, and so the Huang–Rhys factor is 74. That makes the band 0.40 eV wide at half its height in the cold, and 0.66 eV at 300 K. The two states' parabolas cross 0.25 eV up, which is the classical barrier to capture without light. Any error in HSE06's gap passes into these energies. One pair of parabolas doesn't describe so long a move, so the phonons' energy, the Huang–Rhys factor and the barrier can't be trusted. In our tests in GaN, this method's emission peaks were 0.15 to 0.9 eV too low.", "At a charge of +2 at least one starting structure didn't settle, or rearranged the whole cell, and is left out. At a charge of 0 or above, the vacancy's holes can bond the anions around it in many ways. So further starting structures brought those anions together, or moved one towards the empty site. The most promising new structures, if any, were also relaxed in r²SCAN+rVV10, and count where it finds them clearly lower. A still lower one isn't ruled out.", "Br₂ is taken as no richer than at 1000 K and 1 bar, and all else is at 0 K. With the Fermi level less than 0.99 eV below the conduction-band bottom its energy is below zero, so it would form until it had pushed the Fermi level back.", "Only the nearest neighbours are listed, so longer bonds may be left out. HSE06 often makes so wide a gap too narrow, by a few tenths of an eV or, in the widest, by over 2 eV, so levels may lie further from one edge or both than is given, and one just inside the true gap may be missed. The edges' error also passes into the formation energies of charged states, and of those with a shallow or localised carrier.", "Another form of this crystal is 1 meV per atom lower, so this one may be unstable to a distortion that this supercell can't hold."], "on_the_method": {"known_error": "This sort of defect wasn't checked systematically, but donors' levels deeper than 0.1 eV were 0.4 eV from measured ones on average, and anion vacancies' 0.6 eV; formation energies were 0.5 eV off for Schottky and Frenkel pairs, nearly all in halides, and a like calculation of neutral oxygen vacancies was 0.8 eV off."}}, "run_times": {"this_property": ["Our DFT code, r²SCAN single point (48 atoms, 2×2×2 k-mesh): 24 s on 4 vCPUs (AMD EPYC).", "Our DFT code, r²SCAN single point (48 atoms, 32 k-points): 14 s on 16 vCPUs (AMD EPYC).", "Our DFT code, r²SCAN single point with band energies, 3 runs (48 atoms): from 7 s (2×2×2 k-mesh, bands at 3 k-points) to 24 s (2×2×2 k-mesh, bands at 20 k-points) on 16 vCPUs (AMD EPYC), summing to 40 s.", "Our DFT code, HSE06 single point (48 atoms, 9 k-points): 2.9 min on 32 vCPUs (Intel Xeon).", "Our DFT code, r²SCAN DFPT Γ-point phonons, permittivity and Born charges with their ground state (48 atoms, 2×2×2 k-mesh, further k-points of its own for the field's response): 82 s on 16 vCPUs (AMD EPYC).", "pydefect, finite-size charge corrections, 33 runs: 1 to 3 s each on 4 vCPUs, summing to 72 s.", "Its runs, timed or not, include those on the perfect crystal, and any on an element, but not those behind its hull of competing phases."]}}